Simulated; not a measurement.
{"formula": "La5In3Br", "space_group": "P6_3/mcm", "property": "Bader charges", "method": {"name": "r²SCAN, with Bader's analysis of the density", "program": "our DFT code", "known_error": "In our tests on over 100 crystals, our DFT code's and VASP's mean charges of an element differed by 0.01 e in the median, and by about 0.3 e at most, in perchlorates, where our DFT code's match a calculation with all the electrons."}, "notes": ["Sites are numbered by element in the order of the structure's list, and are given only where an element's atoms differ by 0.05 e or more.", "A Bader charge is not an oxidation state: in a salt it's usually smaller, and in an alloy it also counts how the atoms share the space.", "Our own script averages the atoms' charges, and gives any maximum of the density on a bond between two like atoms of a non-metal or metalloid to those atoms.", "Electrons between the atoms, as in an electride, count as an atom's unless the density has a maximum there."], "caution": "The crystal's structure or ground state is in some doubt; see the notes after the results.", "structure": {"cell": {"a": 9.797, "c": 7.008}, "sites": [["La", "4d", "1/3", "2/3", 0], ["La", "6g", 0.2671, 0, 0.25], ["In", "6g", 0.6106, 0, 0.25], ["Br", "2b", 0, 0, 0]], "relaxed_in": "r²SCAN", "starting_structure": "a measured one from the Crystallography Open Database"}, "values": {"mean_charges_e": {"La": 1.2, "In": -1.7, "Br": -0.9}, "charges_of_unlike_sites_e": {"La1": 1.06, "La2": 1.3}, "mean_basin_volumes_Å3": {"La": 27.4, "In": 41.9, "Br": 28.3}}, "ground_state": {"method": "r²SCAN", "program": "our DFT code", "energy_above_hull_meV_per_atom": 0, "magnetic_order": "antiferromagnetic"}, "notes_on_the_results": {"notes": ["The remaining notes are on the crystal's structure and ground state.", "DFT often gives a metal weak moments that the real one lacks, so this one's may not be real."]}, "run_times": {"this_property": ["Our DFT code, r²SCAN single point with Bader charges, 2 runs (18 atoms, 175 k-points, spin-polarised): 2.2 to 3.3 min each on 16 vCPUs (AMD EPYC)."]}}